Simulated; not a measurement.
{"material": "amorphous Hf₆₂Y₂₀Mg₁₈ oxynitride with 30% N", "nominal_atomic_percent": {"Hf": 24.84, "Mg": 7.21, "N": 17.98, "O": 41.95, "Y": 8.01}, "how_its_cells_were_made": "The learned potential PET-MAD-S 1.6 cooled 6 melts of about 100 atoms (starting temperature 4500 K) at 98 to 99 K/ps, with its pressure corrected to DFT's, to 45% of their starting temperature, and then to 300 K in a few ps. VASP, in r²SCAN+rVV10 without spin, then relaxed each glass's atoms and volume at 0 K. Springs kept the hot anions from pairing. So fast a quench leaves more disorder than a real glass has, and the composition may really crystallise or unmix.", "cell": "Number 2 of 6. One cell's values scatter about the glass's.", "atoms_in_the_cell": {"Hf": 25, "Mg": 7, "N": 18, "O": 42, "Y": 8}, "structure": {"method": "A learned potential's quench, last relaxed in r²SCAN+rVV10 by our DFT code.", "cubic_cell_side_angstrom": 10.948, "positions_angstrom": {"Hf": [[10.07, 8.79, 4.38], [7.48, 9.7, 8.93], [9.37, 6.82, 10.13], [9.84, 7.08, 7.15], [6.91, 9.11, 5.34], [7.84, 1.7, 10.87], [8.68, 4.07, 8.47], [2.97, 4.74, 2.26], [6.05, 4.54, 10.37], [2.98, 4.54, 10.19], [3.79, 6.33, 7.42], [10.52, 1.41, 2.55], [8.22, 3.63, 2.67], [1.03, 4.77, 7.68], [4.38, 0.79, 4.75], [7.49, 0.67, 3.48], [1.98, 3.28, 4.73], [10.82, 9.95, 7.84], [2.25, 9.68, 5.6], [1.56, 7.53, 10.22], [0.3, 2.83, 10.86], [10.73, 5.56, 2.26], [1.94, 10.11, 2.57], [2.22, 10.7, 10.5], [4.49, 7.99, 3.5]], "Mg": [[5.69, 4.99, 2.3], [7.49, 1.15, 7.08], [4.48, 2.09, 1.7], [7.6, 7.18, 2.02], [5.25, 1.79, 9.32], [5.24, 10.49, 0.9], [6.77, 6.7, 7.89]], "N": [[0.32, 8.66, 6.1], [2.74, 5.06, 6.21], [8.62, 7.88, 5.65], [1.28, 4.85, 3.52], [10.76, 8.2, 9.04], [8.76, 5.57, 2.85], [8.58, 0.99, 1.71], [2.63, 0.26, 4.13], [10.83, 10.34, 3.08], [3.04, 8.89, 9.78], [2.45, 8.55, 3.8], [10.29, 5.36, 8.75], [0.67, 1.08, 0.82], [2.27, 5.99, 8.85], [4.46, 4.1, 0.81], [6.66, 4.03, 3.88], [4.14, 5.96, 3.45], [3.52, 3.08, 3.36]], "O": [[6.3, 0.35, 8.35], [6.96, 2.99, 9.28], [4.89, 8.79, 1.78], [10.95, 6.49, 0.47], [8.6, 10.83, 10.14], [0.94, 0.21, 6.49], [5.21, 6.23, 9.14], [3.61, 10.88, 6.61], [7.83, 5.46, 9.79], [5.56, 0.81, 2.93], [5.58, 5.96, 6.38], [6.56, 7.58, 3.88], [4.97, 9.53, 4.78], [1.6, 3.23, 9.22], [6.27, 6.22, 0.92], [8.88, 2.06, 4.07], [0.87, 0.26, 9.05], [3.34, 0.17, 1.2], [8.69, 8.11, 0.68], [6.32, 8.78, 7.29], [8.26, 7.81, 8.65], [6.75, 0.4, 5.43], [1.59, 4.15, 0.73], [2.9, 6.4, 0.48], [8.71, 2.65, 7.03], [0.07, 5.81, 6.2], [0.89, 2.97, 6.64], [5.87, 1.26, 0.2], [3.75, 2.41, 5.94], [9.46, 2.73, 9.96], [5.93, 9.32, 10.13], [10.81, 7.26, 3.43], [3.24, 8.09, 6.67], [4.44, 3.63, 9.13], [3.6, 0.69, 9.28], [10.23, 3.45, 1.73], [9.02, 10.66, 7.34], [0.49, 2.15, 4.15], [7.27, 3.54, 0.93], [8.23, 5.54, 7.03], [1.13, 9.23, 0.67], [8.19, 9.8, 3.79]], "Y": [[9.91, 9.91, 0.78], [4.77, 4.32, 5.09], [1.64, 6.62, 4.84], [2.37, 1.57, 7.65], [10.24, 1.67, 5.89], [7.64, 5.88, 4.93], [4.47, 9.74, 8.21], [4.77, 7.56, 10.92]]}}, "density": {"method": "The volume that VASP's r²SCAN+rVV10 gave after the learned potential's quench.", "known_error": "It was 4% from the measured density (root mean square) in 45 oxide glasses and dense films.", "g_per_cm3": 7.93}, "thermal_conductivity": {"method": "Calculated by the harmonic theory of Allen and Feldman, in r²SCAN+rVV10 without spin, by our plane-wave PAW DFT code. That relaxed the cell's atoms again at its volume, to 0.003 eV/Å, and found its force constants by perturbation theory, at 500 eV and Γ. They were interpolated to 4×4×4 wavevectors, with the long-ranged forces of the Born charges. A mode's diffusivity sums its couplings to the others by the heat flux, and we gave that sum's delta function a Gaussian's standard deviation of 1.1 meV, which is four spacings of the lower half of the modes. The modes have Bose–Einstein statistics, and the structure is frozen at every temperature. Anharmonicity, the long free paths of sound waves, any electrons' heat and a film's interfaces are left out.", "known_error": "It usually reads low, and it failed its check on films. For about 55 bulk oxide glasses at room temperature, it gave a median 0.8 of the measured value, and 0.65 to 1.1 for eight in ten. About a quarter of those were measured as diffusivities, which we multiplied by our own heat capacities. For 19 oxide and nitride films the median was 0.8 too, but that range was 0.5 to 1.6, and it predicted the changes between one laboratory's films no better than assuming none. In–Zn and In–Ga–Zn oxides read 0.45 to 0.75, and no oxide of Hf or Zr could be checked. Other temperatures are nearly unchecked, and the cold values can be much lower still, as Si₃N₄'s was at 100 K.", "at_300_k_w_per_m_k": 0.785, "along_x_y_and_z_at_300_k_w_per_m_k": [0.813, 0.784, 0.759], "by_temperature_w_per_m_k": {"100 K": 0.393, "150 K": 0.541, "200 K": 0.651, "250 K": 0.729, "300 K": 0.785, "400 K": 0.854, "500 K": 0.892, "600 K": 0.914}}, "dielectric_response": {"method": "Perturbation theory in r²SCAN+rVV10 by our DFT code, on a shifted 2×2×2 mesh, with the ions' part from the harmonic modes at Γ. One soft mode can dominate that part in a cell.", "known_error": "These weren't themselves checked against measurements. In 356 oxide cells both constants were a median 2% above those of a method in VASP, whose static constant erred by about 25% against measured oxides. That one was 1.6 to 1.8 times too high for five of nine films with much La or Zr, and only 0.4 to 0.6 of the four highest measured constants, those of Nb₂O₅, SrTa₂O₆, LaLuO₃ and a bismuth borate.", "electronic_dielectric_constant": 4.88, "static_dielectric_constant": 18.7, "mean_born_charges_e": {"Hf": 4.65, "Mg": 2.21, "N": -3.12, "O": -2.52, "Y": 3.77}}, "run_times": ["r²SCAN+rVV10 relaxation, perturbation theory with a field and Allen–Feldman sums in our DFT code (100 atoms): 741 s on 16 vCPUs (AMD EPYC)."]}